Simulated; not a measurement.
{"material": "amorphous Si₆₁Sr₂₁Al₁₈ oxynitride with 50% N", "family": "silicate glasses and oxynitrides", "design": {"base": "Si", "second": "Sr", "second_percent": 21, "third": "Al", "third_percent": 18, "fourth": null, "fourth_percent": 0, "nitrogen": 50}, "nominal_atomic_percent": {"Al": 7.63, "N": 28.81, "O": 28.81, "Si": 25.85, "Sr": 8.9}, "method": "The learned potential PET-MAD-S 1.6 cooled 6 melts of about 102 atoms (starting temperature 3800 to 4300 K) at 85 to 95 K/ps, with its pressure corrected to DFT's, to 45% of their starting temperature, and then to 300 K in a few ps. r²SCAN+rVV10 then relaxed each glass's atoms and volume at 0 K. Springs kept the hot anions from pairing. So fast a quench leaves more disorder than a real glass has, and the composition may really crystallise or unmix. VASP then calculated the cells in r²SCAN+rVV10 at one k-point, without spin. A cell counts as relaxed if no force is over 0.15 eV/Å. A learned potential proposes how the ions follow a strain or a field, and directions in which it slides are pinned. That can leave one cell's modulus a fifth too high. The moduli are Voigt's averages, an upper bound. Neighbours are counted within 1.32 times the cation's usual distance to its three nearest anions, and their means are over the cations. The mean bond length averages each kind of bond's median. The formation energy is from the elements' crystals and molecules, whose runs had their own cutoff and k-meshes, with no correction. The electrons' responses are plain r²SCAN's. The spectrum is of independent electrons on a finer mesh, with the empty bands raised by HSE06's shift. Tauc's line is fitted where α is 30,000 to 200,000 per cm, and no gap is given where it ends well below the cells' lowest transitions. The index is at 633 nm, from ε∞ in a finite field, with that spectrum's dispersion.", "check_against_measurements": {"summary": "Against measurements on dense films and bulk glasses of oxides and oxynitrides, this method's mean error, and its root-mean-square error in a change, were: density 1% low and 5% (45 cases); Young's modulus 18% low and 21% (29 cases); index 1% high and 3% (34 cases); dielectric constant κ 3% low and 37% (76 cases); Tauc gap 13% low and 23% (31 cases, and 1 with no value). Over amorphous materials of all sorts, they were 1% high and 2% for 50 bond lengths, and 1% high and 13% for 53 coordination numbers. No formation energy or thermal conductivity was compared.", "properties": {"density": {"bar": "met", "least_change_taken_as_resolved": "12%"}, "Young's modulus": {"bar": "missed, with an error in a change of 21% (23% among films), against a bar of 11% and 64% for predicting no change", "least_change_taken_as_resolved": "26%"}, "refractive index": {"bar": "missed, with an error in a change of 4.1% among films, against a bar of 3.5% and 19% for predicting no change", "least_change_taken_as_resolved": "7%"}, "dielectric constant κ": {"bar": "missed, with an error in a change of 37% (45% among films), against a bar of 15% and 90% for predicting no change", "least_change_taken_as_resolved": "45%"}, "Tauc gap": {"bar": "missed, with an error in a change of 23%, against a bar of 9% and 39% for predicting no change", "least_change_taken_as_resolved": "26%"}, "mean bond length": {"bar": "missed, with an error in a change of 2.7% among films, against a bar of 2% and 22% for predicting no change", "least_change_taken_as_resolved": "4%"}, "mean coordination number": {"bar": "missed, with an error in a change of 13% (15% among films), against a bar of 10% and 69% for predicting no change", "least_change_taken_as_resolved": "17%"}}}, "density_g_per_cm3": {"mean": 3.26, "standard_error": 0.051, "cells": 6}, "youngs_modulus_gpa": {"mean": 119.456, "standard_error": 6.935, "cells": 6}, "refractive_index": {"mean": 1.806, "standard_error": 0.018, "cells": 4}, "static_dielectric_constant": {"mean": 9.422, "standard_error": 0.221, "cells": 4}, "tauc_gap_ev": {"mean": 4.902, "standard_error": 0.06, "cells": 4}, "mean_coordination": {"mean": 4.688, "standard_error": 0.054, "cells": 6}, "mean_bond_length_angstrom": {"mean": 2.043, "standard_error": 0.013, "cells": 6}, "formation_energy_ev_per_atom": {"mean": -2.123, "standard_error": 0.008, "cells": 6}, "reuss_lower_bound_on_youngs_modulus_gpa": 110.678, "neighbours": {"Al": {"N": {"number": 2.234, "median_distance_angstrom": 1.875}, "O": {"number": 1.936, "median_distance_angstrom": 1.785}}, "N": {"Al": {"number": 0.593, "median_distance_angstrom": 1.875}, "Si": {"number": 2.153, "median_distance_angstrom": 1.718}, "Sr": {"number": 0.915, "median_distance_angstrom": 2.768}}, "O": {"Al": {"number": 0.514, "median_distance_angstrom": 1.785}, "Si": {"number": 1.429, "median_distance_angstrom": 1.658}, "Sr": {"number": 1.282, "median_distance_angstrom": 2.681}}, "Si": {"N": {"number": 2.396, "median_distance_angstrom": 1.718}, "O": {"number": 1.591, "median_distance_angstrom": 1.658}}, "Sr": {"N": {"number": 3.0, "median_distance_angstrom": 2.768}, "O": {"number": 4.204, "median_distance_angstrom": 2.681}}}, "spectrum": {"note": "Near and below the gap it includes the defect states that so fast a quench leaves.", "photon_energy_ev": [3.9, 4.4, 4.9, 5.4, 5.9, 6.4, 6.9, 7.4, 7.9], "epsilon_2": [0.014, 0.012, 0.051, 0.137, 0.385, 0.729, 1.22, 1.768, 2.245]}, "notes_on_the_results": {"remarks": ["HSE06's highest filled and lowest empty levels at Γ, which may be a defect's, lie 4.15, 4.20, 4.52, 3.61 eV apart in the cells. It puts the six levels on each side of the gap 0.92 eV further apart, on average, than r²SCAN does.", "Tauc's line is fitted to the cells' mean r²SCAN spectrum of independent electrons, raised by that much, where α is 30,000 to 200,000 cm⁻¹. α first reaches 10,000 cm⁻¹ at 5.05 eV and 100,000 cm⁻¹ at 6.35 eV.", "The cells' own indices are 1.841, 1.760, 1.829, 1.795, and those cells' mean density is 3.263 g/cm³."]}, "run_times": ["melt and quench on the learned potential PET-MAD-S 1.6 (with VASP's single points, to correct its pressure), 6 runs (97 to 104 atoms): 7,585 to 8,582 s each on 4 vCPUs (AMD EPYC).", "r²SCAN+rVV10 relaxation in VASP, 6 runs (97 to 104 atoms): 243 to 421 s each on 16 vCPUs (AMD EPYC, Intel Xeon).", "r²SCAN response to a field in VASP, 4 runs (97 to 104 atoms): 1,049 to 1,570 s each on 16 vCPUs (AMD EPYC, Intel Xeon).", "r²SCAN+rVV10 force constants in VASP, 4 runs (97 to 104 atoms): 367 to 631 s each on 16 vCPUs (AMD EPYC, Intel Xeon).", "r²SCAN+rVV10 elastic constants in VASP, 6 runs (97 to 104 atoms): 564 to 1,156 s each on 16 vCPUs (AMD EPYC, Intel Xeon).", "HSE06 levels in VASP, 4 runs (97 to 104 atoms): 168 to 222 s each on 16 vCPUs (AMD EPYC).", "r²SCAN optical spectrum in VASP, 4 runs (97 to 104 atoms): 335 to 872 s each on 16 vCPUs (AMD EPYC, Intel Xeon)."]}